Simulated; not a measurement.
{"material": "amorphous SiO₂/largely crystalline HfO₂ with an oxide layer of 75% Ge and 25% Nb", "family": "dipole layers between amorphous silica and largely crystalline hafnia", "design": {"dopant": "Nb", "codopant": "Ge", "share": 75}, "added_cations_1e14_per_cm2": {"Ge": 5.44, "Nb": 1.81}, "method": "Learned potentials made this structure. NEP89 quenched the two films, and PET-MAD relaxed them, and then, with every mass set to 25 u, melted the middle of the stack at 5000 K, held it at 3200 K for 4.5 ps, cooled it to 1400 K in 9 ps and then to 100 K, and relaxed it. r²SCAN at 500 eV (PAW, Γ point, dipole correction) then relaxed it for up to 12 steps, towards 0.12 eV/Å. Atoms tagged 0 stayed where the potentials put them, and those tagged 2 moved as one body. The undoped stacks' and crystalline oxides' values were calculated beforehand in the DFT code, with the same PAW files. A threshold shift is the vacuum step of a blank, which is the same stack with a layer of HfO₂, less this stack's.", "check_against_measurements": "This method missed its check: for six elements, differences between mean shifts were 0.32 V off, where 0.25 was allowed and predicting no change gives 0.44. That supports a large change's direction, and not its size. The other quantities are unchecked. No measured shift was compared for Ge. No measured shift was compared for Nb.", "limits": "There is no silicon channel, gate metal or fixed charge, and the layer was put at the interface by hand. The potentials have no explicit long-range electrostatics. PET-MAD's energies favour large dipoles more than r²SCAN's do, so it probably exaggerates differences between layers. The slab's free faces can set its gap. The melt's height is fixed by an assumed volume for each oxide, which the added thickness mostly repeats.", "note": "This is one small glass. Its step scatters from glass to glass by 0.6 to 1.2 V, depending on the layer, so only the mean of many is a prediction. A state's shares are as the DFT code divides it among the atoms, and another division would give other shares.", "zero_of_the_shifts": "The blank only adds HfO₂ to HfO₂, which should shift nothing, yet its vacuum step lies 0.26 ± 0.05 V from that of the stack with no layer, for an unknown cause. So the zero of these shifts is unsure by about that much, and those from the blank were mostly more negative than the measured ones. This layer's mean shift is negative from the blank and positive from the stack with no layer, so the calculation doesn't show which way it moves a threshold.", "threshold_shift_of_all_cells_V": {"mean": -0.084, "standard_error": 0.078, "cells": 128, "mean_from_the_stack_with_no_layer": 0.18}, "r2SCAN": {"vacuum_step_hafnia_less_silica_eV": -1.909, "slab_gap_eV": 3.563, "highest_filled_state_shares": {"O": 0.95, "Si": 0.0, "Hf": 0.04, "Nb": 0.01, "Ge": 0.0}, "lowest_empty_state_shares": {"O": 0.31, "Si": 0.0, "Hf": 0.04, "Nb": 0.62, "Ge": 0.02}, "threshold_shift_V": 0.068, "largest_force_left_eV_per_angstrom": 0.099, "dopants": {"Ge": {"effective_coordination_number": 3.91, "oxygen_bond_angstrom": 1.752, "share_of_its_oxygens_on_Si": 0.24, "share_of_its_oxygens_on_Hf": 0.57}, "Nb": {"effective_coordination_number": 5.15, "oxygen_bond_angstrom": 1.965, "share_of_its_oxygens_on_Si": 0.0, "share_of_its_oxygens_on_Hf": 0.82}}, "Si_O_Si_bridges": 44, "oxygens_on_one_Si": 8, "O_O_bonds": 0}, "structure_from_the_learned_potentials": {"cell_angstrom": [10.5, 10.5, 30.0], "elements": "O Si O Si O O Si Si O Si O Si O O O O Si O O O O Si Si O O O Si O O O O O Si O O O O Si O O O O Si O O Si Si Si O O O Si O O Si O O O O O O Si Si O O O O O Si Si Si Si O Hf O O Hf O O O Hf Hf O O O Hf O Hf O Hf O O Hf O O O O Hf O O O O O Hf Hf O O Hf Hf O O Hf Hf O Hf O O Hf O O O O O O O O Hf O Hf O Hf O O O O O O Hf O O O Hf Hf Hf Nb Ge O O O O Nb O O O O Ge O O Ge O O Ge O O O O O Ge Ge", "tags": "0011100001111100010101111001100101010111011010111111001101100000000000111122222221121211112122221211111121212222222221211112222111221212111121111111111111111111111111111", "positions_angstrom": [[10.264, 2.8, 5.736], [2.263, 7.018, 7.28], [8.528, 2.669, 14.642], [7.36, 10.112, 12.52], [4.262, 6.408, 10.7], [3.798, 2.827, 8.525], [10.419, 5.594, 7.775], [8.931, 3.667, 6.244], [3.517, 6.931, 6.277], [2.55, 6.637, 12.864], [4.768, 3.952, 10.997], [3.544, 3.372, 10.034], [6.479, 7.425, 15.203], [4.223, 9.214, 10.481], [2.628, 7.058, 8.86], [5.298, 7.05, 8.101], [6.586, 6.3, 8.693], [6.34, 8.341, 18.154], [7.691, 7.498, 8.758], [8.75, 6.683, 11.04], [1.378, 5.684, 7.097], [9.615, 1.588, 11.466], [3.137, 9.218, 11.696], [9.072, 2.402, 10.163], [0.27, 0.6, 10.993], [4.754, 1.205, 6.584], [3.985, 2.627, 6.92], [6.764, 9.579, 11.081], [4.549, 2.157, 13.32], [5.816, 10.239, 8.554], [1.142, 0.468, 6.366], [3.343, 8.053, 12.801], [9.658, 3.0, 8.806], [7.05, 0.939, 16.357], [2.437, 2.69, 6.372], [6.29, 0.111, 13.607], [10.167, 6.987, 8.552], [4.824, 5.368, 11.827], [2.922, 2.264, 11.031], [2.879, 0.117, 18.445], [7.506, 3.908, 5.458], [1.663, 8.969, 11.086], [5.521, 10.157, 10.189], [3.308, 9.922, 7.676], [10.312, 2.599, 12.516], [5.055, 7.336, 6.514], [0.519, 9.715, 10.251], [9.056, 7.508, 9.652], [6.775, 5.458, 10.069], [8.396, 0.804, 12.162], [9.609, 8.921, 10.174], [0.214, 6.166, 14.92], [1.452, 8.335, 6.772], [1.031, 9.946, 8.772], [2.752, 6.138, 10.151], [5.185, 1.099, 10.872], [5.306, 8.948, 6.29], [2.536, 4.597, 9.75], [1.788, 6.373, 11.441], [5.923, 6.235, 5.648], [10.247, 4.506, 8.958], [1.723, 9.815, 7.351], [6.281, 4.722, 6.219], [6.855, 5.044, 7.709], [4.933, 3.802, 6.291], [8.547, 2.899, 7.627], [9.44, 5.187, 6.554], [0.447, 2.175, 8.221], [0.943, 2.064, 6.651], [4.836, 10.209, 7.248], [4.009, 1.477, 11.981], [7.587, 5.626, 11.475], [7.246, 5.762, 20.708], [8.614, 2.154, 16.548], [0.525, 6.496, 24.479], [0.52, 8.938, 24.54], [9.274, 2.55, 24.117], [2.271, 6.545, 22.52], [4.02, 6.495, 24.477], [2.272, 1.298, 22.536], [2.271, 7.791, 24.109], [5.688, 1.42, 20.374], [2.167, 5.392, 18.746], [9.271, 9.27, 22.727], [4.08, 10.453, 20.799], [5.774, 2.55, 24.118], [3.729, 2.423, 20.241], [4.056, 4.158, 19.268], [3.161, 3.309, 17.451], [2.254, 1.02, 20.289], [5.768, 6.549, 22.519], [5.328, 3.291, 15.613], [0.524, 5.133, 23.002], [2.272, 4.016, 22.72], [7.523, 8.938, 24.542], [0.522, 3.695, 24.536], [7.506, 8.332, 21.081], [9.272, 7.794, 24.11], [8.885, 0.904, 18.322], [7.71, 3.579, 17.298], [3.826, 5.266, 20.884], [9.363, 7.018, 14.739], [0.469, 0.191, 20.87], [5.459, 1.325, 14.944], [4.022, 10.384, 23.018], [9.324, 5.816, 19.093], [9.275, 6.546, 22.523], [9.23, 7.376, 20.387], [7.523, 10.386, 23.02], [5.774, 4.02, 22.723], [7.523, 1.253, 24.495], [2.272, 2.548, 24.118], [0.522, 10.385, 23.019], [9.276, 4.016, 22.718], [7.525, 5.132, 22.999], [0.525, 1.251, 24.495], [4.02, 8.936, 24.538], [0.204, 4.311, 19.176], [4.023, 1.25, 24.493], [10.359, 4.687, 14.382], [0.737, 5.166, 20.906], [4.698, 7.742, 20.322], [6.004, 3.266, 19.603], [5.773, 9.274, 22.73], [7.526, 3.695, 24.533], [5.773, 1.302, 22.536], [5.771, 7.792, 24.109], [8.332, 9.147, 16.249], [9.394, 1.433, 20.292], [1.477, 6.71, 14.042], [4.022, 5.132, 23.001], [2.271, 9.271, 22.727], [2.592, 7.979, 18.965], [9.273, 1.297, 22.537], [0.562, 7.812, 20.692], [7.52, 6.498, 24.473], [5.925, 0.154, 18.813], [2.177, 6.653, 20.443], [0.915, 2.434, 19.718], [0.795, 6.192, 16.425], [4.021, 3.693, 24.534], [2.421, 7.131, 17.144], [7.416, 4.716, 18.843], [4.446, 9.154, 18.898], [7.717, 9.807, 17.893], [6.214, 7.22, 20.923], [4.25, 8.146, 17.1], [3.972, 0.417, 15.862], [1.273, 1.17, 16.355], [3.705, 5.462, 13.044], [5.837, 6.833, 16.901], [2.327, 3.636, 15.115], [8.862, 8.848, 18.947], [3.981, 5.843, 16.189], [3.239, 0.124, 12.461], [3.871, 4.116, 15.846], [6.256, 5.859, 12.425], [8.33, 4.422, 12.241], [2.507, 10.434, 16.666], [7.469, 6.18, 17.339], [7.568, 0.748, 20.833], [9.32, 3.661, 13.463], [8.146, 8.873, 13.253], [5.387, 5.436, 18.388], [8.957, 3.354, 19.797], [0.088, 3.393, 17.204], [1.802, 8.891, 16.382], [8.057, 8.131, 14.817], [1.608, 2.875, 16.539]]}, "structure_after_r2SCAN": {"cell_angstrom": [10.5, 10.5, 30.0], "elements": "O Si O Si O O Si Si O Si O Si O O O O Si O O O O Si Si O O O Si O O O O O Si O O O O Si O O O O Si O O Si Si Si O O O Si O O Si O O O O O O Si Si O O O O O Si Si Si Si O Hf O O Hf O O O Hf Hf O O O Hf O Hf O Hf O O Hf O O O O Hf O O O O O Hf Hf O O Hf Hf O O Hf Hf O Hf O O Hf O O O O O O O O Hf O Hf O Hf O O O O O O Hf O O O Hf Hf Hf Nb Ge O O O O Nb O O O O Ge O O Ge O O Ge O O O O O Ge Ge", "tags": "0011100001111100010101111001100101010111011010111111001101100000000000111122222221121211112122221211111121212222222221211112222111221212111121111111111111111111111111111", "positions_angstrom": [[10.264, 2.8, 5.736], [2.263, 7.018, 7.28], [8.464, 2.728, 14.492], [7.368, 10.223, 12.461], [4.233, 6.421, 10.725], [3.798, 2.827, 8.525], [10.419, 5.594, 7.775], [8.931, 3.667, 6.244], [3.517, 6.931, 6.277], [2.538, 6.659, 12.866], [4.728, 3.967, 10.99], [3.514, 3.389, 10.012], [6.38, 7.623, 14.954], [4.248, 9.206, 10.506], [2.628, 7.058, 8.86], [5.298, 7.05, 8.101], [6.586, 6.3, 8.693], [6.24, 8.577, 17.909], [7.691, 7.498, 8.758], [8.728, 6.693, 11.031], [1.378, 5.684, 7.097], [9.655, 1.617, 11.452], [3.137, 9.224, 11.694], [9.084, 2.393, 10.15], [0.282, 0.585, 11.02], [4.754, 1.205, 6.584], [3.985, 2.627, 6.92], [6.791, 9.681, 11.028], [4.495, 2.237, 13.225], [5.816, 10.239, 8.554], [1.142, 0.468, 6.366], [3.338, 8.068, 12.81], [9.658, 3.0, 8.806], [7.047, 1.117, 16.245], [2.437, 2.69, 6.372], [6.279, 0.198, 13.543], [10.167, 6.987, 8.552], [4.808, 5.37, 11.83], [2.858, 2.283, 10.987], [2.753, 0.365, 18.188], [7.506, 3.908, 5.458], [1.673, 8.954, 11.074], [5.506, 10.187, 10.171], [3.308, 9.922, 7.676], [10.366, 2.664, 12.462], [5.055, 7.336, 6.514], [0.524, 9.71, 10.251], [9.056, 7.517, 9.645], [6.731, 5.468, 10.066], [8.401, 0.924, 12.167], [9.614, 8.923, 10.173], [0.123, 6.247, 14.84], [1.452, 8.335, 6.772], [1.031, 9.946, 8.772], [2.734, 6.147, 10.153], [5.123, 1.126, 10.824], [5.306, 8.948, 6.29], [2.516, 4.618, 9.724], [1.775, 6.364, 11.454], [5.923, 6.235, 5.648], [10.247, 4.506, 8.958], [1.723, 9.815, 7.351], [6.281, 4.722, 6.219], [6.855, 5.044, 7.709], [4.933, 3.802, 6.291], [8.547, 2.899, 7.627], [9.44, 5.187, 6.554], [0.447, 2.175, 8.221], [0.943, 2.064, 6.651], [4.836, 10.209, 7.248], [3.946, 1.497, 11.924], [7.56, 5.64, 11.448], [7.131, 6.011, 20.459], [8.621, 2.371, 16.423], [0.414, 6.822, 24.214], [0.408, 9.264, 24.276], [9.163, 2.876, 23.853], [2.159, 6.871, 22.255], [3.909, 6.821, 24.212], [2.16, 1.624, 22.271], [2.159, 8.117, 23.844], [5.576, 1.693, 20.109], [2.104, 5.626, 18.52], [9.16, 9.596, 22.462], [3.963, 10.745, 20.539], [5.662, 2.876, 23.853], [3.629, 2.707, 19.984], [3.948, 4.438, 19.018], [3.098, 3.562, 17.177], [2.144, 1.313, 20.016], [5.657, 6.875, 22.255], [5.292, 3.498, 15.414], [0.412, 5.458, 22.737], [2.16, 4.342, 22.456], [7.411, 9.264, 24.278], [0.411, 4.02, 24.272], [7.399, 8.588, 20.825], [9.16, 8.12, 23.846], [8.853, 1.126, 18.13], [7.658, 3.815, 17.059], [3.738, 5.562, 20.63], [9.275, 7.08, 14.593], [0.37, 0.497, 20.626], [5.464, 1.497, 14.821], [3.91, 10.71, 22.754], [9.209, 6.088, 18.828], [9.163, 6.872, 22.259], [9.138, 7.641, 20.122], [7.412, 10.712, 22.756], [5.662, 4.346, 22.458], [7.412, 1.578, 24.23], [2.161, 2.874, 23.854], [0.41, 10.71, 22.754], [9.164, 4.342, 22.454], [7.414, 5.458, 22.735], [0.414, 1.577, 24.23], [3.909, 9.262, 24.274], [0.116, 4.61, 18.895], [3.912, 1.576, 24.229], [10.298, 4.766, 14.298], [0.619, 5.467, 20.637], [4.59, 8.035, 20.068], [5.903, 3.516, 19.322], [5.662, 9.6, 22.466], [7.414, 4.021, 24.268], [5.661, 1.628, 22.271], [5.66, 8.118, 23.844], [8.246, 9.288, 16.07], [9.299, 1.733, 20.052], [1.459, 6.772, 14.046], [3.91, 5.458, 22.737], [2.16, 9.597, 22.463], [2.481, 8.224, 18.672], [9.161, 1.623, 22.273], [0.467, 8.092, 20.423], [7.409, 6.824, 24.208], [5.825, 0.394, 18.577], [2.08, 6.934, 20.176], [0.826, 2.737, 19.462], [0.65, 6.336, 16.363], [3.91, 4.019, 24.27], [2.315, 7.382, 16.86], [7.32, 4.97, 18.57], [4.34, 9.415, 18.627], [7.607, 10.04, 17.672], [6.111, 7.481, 20.636], [4.155, 8.386, 16.843], [3.963, 0.615, 15.729], [1.226, 1.415, 16.048], [3.703, 5.484, 13.072], [5.715, 7.062, 16.648], [2.267, 3.868, 14.845], [8.781, 9.112, 18.726], [3.905, 6.063, 15.942], [3.212, 0.142, 12.44], [3.826, 4.338, 15.542], [6.245, 5.858, 12.422], [8.291, 4.396, 12.138], [2.422, 10.67, 16.41], [7.364, 6.421, 17.064], [7.461, 1.032, 20.585], [9.313, 3.71, 13.357], [8.183, 8.982, 13.132], [5.292, 5.708, 18.156], [8.874, 3.642, 19.538], [0.026, 3.582, 16.966], [1.71, 9.131, 16.09], [8.009, 8.24, 14.674], [1.558, 3.117, 16.277]]}, "run_times": ["melt and quench of 2 cells with the learned potential PET-MAD, 64 runs (169 atoms): 3,325 to 6,371 s each on 4 vCPUs (AMD EPYC, Intel Xeon).", "r²SCAN relaxation, 128 runs (169 atoms): 109 to 1,990 s each on 16 vCPUs (AMD EPYC, Intel Xeon).", "HSE06 single point, 4 runs (169 atoms): 419 to 728 s each on 16 vCPUs (AMD EPYC, Intel Xeon)."]}